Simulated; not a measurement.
{"step": "ScCp3* → Sc(cyclo[CCHCHCHCH])Cp2* + H*", "covered_by": "Al*, 31 in the cell, or 15.3 a nm²", "abbreviations": {"Cp": "cyclopentadienyl, C5H5"}, "face": "Al₃Sc(111)", "about": "Part of a network of reactions for the thermal atomic layer deposition of Al3Sc on itself. The slab was cut from the crystal at rev-vdW-DF2's lattice (a = 4.094 Å), and is 7.3 Å thick, with its lowest 50% of atoms held and Al and Sc outermost. In rev-vdW-DF2 it had the lowest surface energy of 9 endings of 5 low-index faces that aren't polar, each in its smallest cell, at chemical potentials midway between those of the film's equilibria with its two neighbouring solids. In rev-vdW-DF2's tests of this slab with Cl, CO and an adatom, a finer k-mesh than the energies' moved an energy of adsorption by up to 0.03 eV (2.3%), a wider cell (where the site was the same) by 0.04 eV (2.8%), and more held layers by 0.11 eV (7.6%), where the percentages are of those energies' mean size.", "method": "Plane-wave PAW DFT in our DFT code. rev-vdW-DF2 made the structures and vibrations, from starts that learned potentials proposed, and r²SCAN+rVV10, optB88-vdW and RPBE are single points on those structures. optB88-vdW is close kin to rev-vdW-DF2, so their agreement shows little. RPBE has no dispersion, so it binds large fragments too weakly, to the slab and to each other. A star marks what is adsorbed. Energies are electronic, with no zero-point energy unless they say so. PET-MAD ran with D3 dispersion. The slab is Al84Sc28, with its lowest 56 atoms held, in a cell of 2.03 nm² by 32.5 Å, with a dipole correction. Its k-mesh is 2×2 shifted for structures and 2×2 shifted for energies, which are extrapolated from a Gaussian smearing of 0.2 eV. Each energy had a search for lower electronic states. rev-vdW-DF2's also tested for a magnet, and the other methods have spin only where it found one. In a bond or a structure the slab's atoms are marked (s) and the layer's (l), and z is from the slab's highest atom under the layer alone. Atoms count as bonded within 1.22 times the sum of their covalent radii plus 0.1 Å, and hollows of different stacking aren't told apart. Wavenumbers are with the slab held still, so by the reduced mass the stretch of a bond to one of its atoms is too low, by up to about half where that atom is much the lighter. The layer is held still too, so the stretch of a heavy atom's bond to one of its light atoms can be several times too low. The layer serves as the surface. Its atoms stay near their places in the lowest arrangement found in which all touch the slab, and none of the slab's moves by over about 1.8 Å. Each energy is taken against that layer alone. Whatever the equation names is added to the whole layer. Whether such a layer would form, or last at a process's temperature, isn't tested here. Each reactant and product is at its lowest found, in a cell of its own with the whole layer. But ScCp3* was sought by landing the free molecule, so a lower form may lie behind a barrier. A path may pass through such a form, and the values still count from the given one.", "the_layer_alone_in_rev-vdW-DF2": {"copies_by_their_bonds": {"Al to 2 Al and 1 Sc": 12, "Al to 2 Al": 6, "Al to 1 Al": 6, "Al to 1 Al and 1 Sc": 6, "Al to 1 Sc": 1}, "contacts_of_bonding_length_between_copies": {"Al–Al": 93}}, "search": "The learned potential PET-MAD began 18 scans and 40 guesses with the bonds half made, and refined the lowest. DFT tried 1 of its lowest paths, and a lower one may exist. Moves between sites are taken to be faster than the step.", "known_errors": ["Against 15 barriers of small molecules on Ru, Rh, Ir and NiAl, derived from measurements (three are those of functionals that match molecular beams, one of them RPBE), the mean absolute error was 0.41 eV (46% of the mean size) in rev-vdW-DF2, 0.50 (55%) in r²SCAN+rVV10, 0.35 (39%) in optB88-vdW and 0.16 (18%) in RPBE. On average rev-vdW-DF2 put the 7 from the gas 0.56 eV (77%) too low, the 5 splittings on the surface 0.29 eV (31%) too low and the 3 recombinations 0.28 eV (22%) too high. In rev-vdW-DF2, 29 differences between them of over 0.2 eV (0.87 on average) were 58% off, and 86% had the right sign. So rev-vdW-DF2 missed our pass mark (0.2 eV and 25%, with differences under 50% off and 85% right in sign). RPBE met it. Trends between faces are barely tested. No measured case had a halogen, a precursor or a large ligand, or was on Mo or a silicide.", "In all 26 whole reactions that were checked against tabulated enthalpies (of metal halides, carbonyls and RuO₄), all four methods put the way from the gaseous precursor to the film too far uphill, by a mean 1.6 to 1.9 eV a molecule (47% to 57% of the mean size). Their spread doesn't show this error, and how it's shared among the steps is unknown.", "That check is of clean faces. Among spectators only two values were checked, water's binding among O on Ru and CO's barrier to burning among O on Rh (with 0.44 of a layer, against the measured 0.5), and the mean absolute error was 0.18 eV (20% of the mean size) in rev-vdW-DF2, 0.33 (37%) in r²SCAN+rVV10, 0.18 (21%) in optB88-vdW and 0.27 (30%) in RPBE. These are too few for a pass.", "A lower arrangement may exist. A fragment that is no step's reactant has seldom had such a start.", "Of 161 random states and tops on covered faces, a search twice as long from another seed found one lower by over 0.1 eV for 29 (18%), by 1.12 eV at most, and only a higher one for 25. It found one for 1 of the 2 that had none.", "In 14 random cases with no spin in the narrower cells, VASP's r²SCAN+rVV10 gave the saddles' heights over their two ends within 0.008 eV of this program's on average (1.0% of their mean size), and 0.04 eV at worst."], "outcome": "The top is a saddle that was converged on DFT's forces, with a negative curvature along its mode. DFT relaxations from its two sides gave the structures before and after it. Those could stop at 0.05 eV/Å, so either may be a shelf and no true minimum.", "top_above_the_reactants_eV": {"covered": {"rev-vdW-DF2": 0.95, "r²SCAN+rVV10": 0.99, "optB88-vdW": 1.03, "RPBE": 1.26, "range": "0.31 eV, 29% of their mean size (0.08 eV without RPBE)"}, "clean": {"r²SCAN+rVV10": 1.09, "optB88-vdW": 1.02, "RPBE": 1.16}}, "top_above_the_free_molecule_eV": {"covered": {"rev-vdW-DF2": -0.17, "r²SCAN+rVV10": 0.05, "optB88-vdW": -0.3, "RPBE": 1.35, "range": "1.65 eV, 353% of their mean size (0.35 eV without RPBE)", "signs": "differ"}, "clean": {"r²SCAN+rVV10": -0.38, "optB88-vdW": -0.49, "RPBE": 0.93}}, "rise_of_the_top_from_the_clean_face_eV": {"r²SCAN+rVV10": 0.43, "optB88-vdW": 0.18, "RPBE": 0.41, "signs": "agree"}, "rates": {"about": "By transition-state theory, at kT/h over the highest in free energy of the top and the two sides, with no tunnelling, diffusion or count of equivalent paths. Where two fragments meet, a constant is per site, and is to be multiplied by both coverages. The adsorbate's atoms vibrate harmonically on a rigid slab, with imaginary modes and those under 50 cm⁻¹ raised to that, which understates the entropy of what is loosely bound. They leave out the layer's own vibrations and the entropy of its arrangements. The products apart have no energy here, so no rise to them is counted.", "°C": [200, 300, 400], "forward": {"rev-vdW-DF2_zero_point_change_to_the_top_eV": -0.21, "rev-vdW-DF2_prefactor_over_the_top_at_300_°C_per_s": "1.1e+12", "log10_rate_constant_per_s": {"rev-vdW-DF2": [4.1, 5.5, 6.5], "r²SCAN+rVV10": [3.6, 5.1, 6.2], "optB88-vdW": [3.2, 4.8, 6.0], "RPBE": [0.8, 2.8, 4.2], "range": [3.3, 2.7, 2.3], "range_without_RPBE": [0.9, 0.7, 0.5]}}, "from_the_gas": {"about": "Of an ideal gas that is trapped at every collision, and then either leaves or takes this step, on 15 sites a nm².", "collisions_per_site_and_s_at_10_Pa": [5200.0, 4700.0, 4400.0], "log10_chance_per_collision": {"rev-vdW-DF2": [-1.8, -2.3, -2.6], "r²SCAN+rVV10": [-4.1, -4.2, -4.2], "optB88-vdW": [-0.5, -1.1, -1.6], "RPBE": [-17.9, -15.6, -13.9], "range": [17.4, 14.5, 12.3], "range_without_RPBE": [3.6, 3.1, 2.6]}}}, "in_rev-vdW-DF2": {"apart": {"ScCp3*": "C to 1 Al"}, "along_the_path": {"before": {"eV_against_the_top_on_the_structures_mesh": -0.65, "parting_C2–H3_Å": 1.11, "bonded": "C to 1 Al"}, "top": {"eV_against_the_top_on_the_structures_mesh": 0.0, "parting_C2–H3_Å": 1.64, "bonded": "H to 1 Al; C to 1 Al (×2)"}, "after": {"eV_against_the_top_on_the_structures_mesh": -1.09, "parting_C2–H3_Å": 3.38, "bonded": "Sc to 1 Al; C to 1 Al (×2); H to 1 Al"}}, "at_the_top": {"bonds_to_the_slab_Å": {"H3–Al(l)": [1.87], "C4–Al(l)": [2.2], "C8–Al(l)": [2.27]}, "own_bonds_Å": {"Sc1–C2": 2.32, "Sc1–H3": 2.03, "C2–C4": 1.48, "C4–C6": 1.42, "C6–C8": 1.43, "C2–C10": 1.41, "C8–C10": 1.45, "Sc1–C12": 2.5, "Sc1–C14": 2.49, "C12–C14": 1.42, "Sc1–C16": 2.48, "C14–C16": 1.42, "Sc1–C18": 2.47, "C16–C18": 1.42, "Sc1–C20": 2.49, "C12–C20": 1.41, "C18–C20": 1.42, "Sc1–C22": 2.49, "Sc1–C24": 2.49, "C22–C24": 1.42, "Sc1–C26": 2.49, "C24–C26": 1.41, "Sc1–C28": 2.48, "C26–C28": 1.42, "Sc1–C30": 2.49, "C22–C30": 1.42, "C28–C30": 1.42}, "bader_charge_e": -1.2, "bader_charges_e": {"Sc1": 1.67, "C2": -0.34, "C4": -0.41, "C6": -0.11, "C8": -0.39, "C10": -0.08, "C12": -0.17, "C14": -0.16, "C16": -0.14, "C18": -0.15, "C20": -0.14, "C22": -0.15, "C24": -0.17, "C26": -0.14, "C28": -0.15, "C30": -0.14}, "work_function_eV": {"the_layer_alone": 4.22, "with_it": 3.92}, "wavenumbers_cm-1": "894i 26 44 53 64 68 75 83 113 114 155 186 189 216 227 230 233 250 304 311 352 392 573 600 601 603 606 610 708 725 747 755 758 761 766 768 785 792 810 814 830 832 834 834 841 862 865 867 878 979 998 1002 1006 1009 1012 1037 1043 1049 1054 1055 1065 1124 1126 1171 1211 1245 1248 1263 1304 1345 1355 1358 1359 1363 1386 1423 1426 1429 1429 3066 3070 3085 3095 3102 3107 3110 3113 3127 3132 3140 3144 3150 3153", "structure_Å": "Sc1 0.00 0.00 6.21; C2 -1.53 -1.64 5.59; H3 -0.72 -0.76 4.47; C4 -1.25 -3.08 5.41; H5 -0.28 -3.55 5.59; C6 -2.47 -3.80 5.48; H7 -2.56 -4.89 5.52; C8 -3.54 -2.86 5.52; H9 -4.55 -3.10 5.86; C10 -2.93 -1.55 5.57; H11 -3.51 -0.63 5.61; C12 2.44 -0.47 5.92; H13 2.98 -0.06 5.07; C14 1.78 -1.73 5.96; H15 1.73 -2.44 5.14; C16 1.22 -1.89 7.25; H17 0.65 -2.74 7.61; C18 1.53 -0.73 8.01; H19 1.25 -0.55 9.05; C20 2.29 0.14 7.19; H21 2.69 1.11 7.48; C22 -1.86 1.63 5.91; H23 -2.57 1.49 5.09; C24 -0.65 2.38 5.84; H25 -0.28 2.92 4.97; C26 -0.03 2.32 7.11; H27 0.91 2.80 7.38; C28 -0.84 1.53 7.96; H29 -0.64 1.30 9.01; C30 -1.98 1.11 7.22; H31 -2.79 0.49 7.60; Al(l) -0.21 -0.27 2.73; Al(l) -1.17 -2.99 3.22; Al(l) -4.06 -3.19 3.34"}}, "notes": ["ScCp3* is taken as it lands from the gas, with no full bond from its Sc to the slab. A form with one may be much lower, and may be the one in which it lands on another face."], "doubts": ["Some of these results are doubtful; see the notes after them."], "notes_on_the_results": {"doubts": ["ScCp3* moves distant atoms of the slab or the layer by up to 1.33 Å, so its energy may include a change of the face itself.", "The top moves an atom of the slab or the layer by 0.86 Å, so it doesn't simply lie on the face as that was cut."]}, "run_times": ["a search for a fragment's layers with the learned potential PET-MAD (147 atoms): 6,110 s on 16 vCPUs (AMD EPYC).", "anneals by molecular dynamics, and relaxations with a learned potential, and not DFT, 2 runs (143 to 144 atoms): 109 to 143 s each on one shared H100.", "relaxations with a learned potential, and not DFT, 2 runs (143 to 144 atoms): 2 s each on one shared H100.", "rev-vdW-DF2 relaxation of a slab in our DFT code, 8 runs (143 to 144 atoms): 79 to 552 s each on 16 vCPUs (AMD EPYC, Intel Xeon).", "rev-vdW-DF2 single point on a slab in our DFT code, with a search for lower electronic states, 4 runs (143 to 174 atoms): 164 to 376 s each on 16 vCPUs (AMD EPYC, Intel Xeon).", "a search for a fragment's poses with the learned potential PET-MAD (174 atoms): 1,888 s on 16 vCPUs (AMD EPYC).", "a search for a step's saddles with the learned potential PET-MAD (174 atoms): 5,133 s on 16 vCPUs (Intel Xeon).", "rev-vdW-DF2 search for a saddle and its ends in our DFT code, with the learned potential PET-MAD choosing the steps, 2 runs (174 atoms): 2,321 to 5,091 s each on 16 vCPUs (AMD EPYC, Intel Xeon).", "r²SCAN+rVV10 single point on a slab in our DFT code, with a search for lower electronic states, 2 runs (143 to 174 atoms): 171 to 280 s each on 16 vCPUs (AMD EPYC).", "optB88-vdW single point on a slab in our DFT code, with a search for lower electronic states, 2 runs (143 to 174 atoms): 57 to 134 s each on 16 vCPUs (AMD EPYC, Intel Xeon).", "RPBE single point on a slab in our DFT code, with a search for lower electronic states, 2 runs (143 to 174 atoms): 57 to 117 s each on 16 vCPUs (AMD EPYC).", "rev-vdW-DF2 relaxation of a held top in our DFT code, with the learned potential PET-MAD choosing the steps (174 atoms): 144 s on 16 vCPUs (AMD EPYC).", "rev-vdW-DF2 force constants of an adsorbate by finite differences in our DFT code, 6 runs (174 atoms): 935 to 3,416 s each on 16 vCPUs (AMD EPYC, Intel Xeon)."]}